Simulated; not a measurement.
{"series": "GaN with n Li on cation sites and n Nb on cation sites, in a cell of 48 formula units, stress-free", "what_changes": "the number n", "about": "These values are gathered from the members' own records, and the series may have further members that aren't given here. A pair of members is compared in the methods that have both. The methods disagree on it if two put it in opposite orders, each by more than any stated margin, and it's otherwise too close to tell if one is within that margin. Signs are counted likewise. A percentage is null where the mean size is within the margin. Agreement between methods doesn't show that they're right.", "quantities": [{"quantity": "the rock salt phase's energy over the wurtzite phase's, in meV per formula unit", "methods_and_checks": ["DFT, from structures that the learned potential PET-MAD proposed. Each semilocal functional has its own relaxations, and any other method is a single point on those of r²SCAN+rVV10. Rock salt's cations are always quasi-random. The nearest checks against measurements follow, for r²SCAN+rVV10. The dopant's share past which rock salt is lower than wurtzite, against where it first appears in films: 33% off on 4 values (mark 25%). This missed our marks. It's 49% against 35 to 40% in AlScN, 37% against 58% in ZnMgO, and 19% against 30% in AlCrN."], "members": [{"member": "n = 0 (Ga48N48)", "r²SCAN+rVV10": 891.3, "r²SCAN": 947.1, "PBEsol": 860.5, "LDA": 880.6, "HSE06": 955.1, "RPA@r²SCAN": 882.7}, {"member": "n = 2 (Ga44Li2Nb2N48)", "r²SCAN+rVV10": 740.3, "r²SCAN": 794.6, "PBEsol": 706.7, "LDA": 718.9, "HSE06": 801.8}, {"member": "n = 4 (Ga40Li4Nb4N48)", "r²SCAN+rVV10": 543.5, "r²SCAN": 597.0, "PBEsol": 513.0, "LDA": 516.7, "HSE06": 601.4}, {"member": "n = 6 (Ga36Li6Nb6N48)", "r²SCAN+rVV10": 389.6, "r²SCAN": 440.3, "PBEsol": 362.6, "LDA": 361.1, "HSE06": 441.6}, {"member": "n = 8 (Ga32Li8Nb8N48)", "r²SCAN+rVV10": 287.0, "r²SCAN": 337.3, "PBEsol": 260.7, "LDA": 252.5, "HSE06": 334.7}], "agreement": {"margin": 2.0, "all methods": {"on_each_member's_sign": {"agree": 5, "disagree": 0}, "on_each_pair's_order": {"agree": 10, "disagree": 0}}, "r²SCAN against r²SCAN+rVV10": {"on_each_member's_sign": {"agree": 5, "disagree": 0}, "on_each_pair's_order": {"agree": 10, "disagree": 0}, "mean_difference": 52.9, "mean_absolute_difference_as_percent_of_the_mean_size": 9.3, "mean_absolute_difference_in_changes_between_members_as_percent_of_their_mean_size": 0.9}, "PBEsol against r²SCAN+rVV10": {"on_each_member's_sign": {"agree": 5, "disagree": 0}, "on_each_pair's_order": {"agree": 10, "disagree": 0}, "mean_difference": -29.6, "mean_absolute_difference_as_percent_of_the_mean_size": 5.2, "mean_absolute_difference_in_changes_between_members_as_percent_of_their_mean_size": 1.2}, "LDA against r²SCAN+rVV10": {"on_each_member's_sign": {"agree": 5, "disagree": 0}, "on_each_pair's_order": {"agree": 10, "disagree": 0}, "mean_difference": -24.4, "mean_absolute_difference_as_percent_of_the_mean_size": 4.3, "mean_absolute_difference_in_changes_between_members_as_percent_of_their_mean_size": 3.5}, "HSE06 against r²SCAN+rVV10": {"on_each_member's_sign": {"agree": 5, "disagree": 0}, "on_each_pair's_order": {"agree": 10, "disagree": 0}, "mean_difference": 56.6, "mean_absolute_difference_as_percent_of_the_mean_size": 9.9, "mean_absolute_difference_in_changes_between_members_as_percent_of_their_mean_size": 2.7}}}, {"quantity": "the wurtzite phase's gap, in eV", "methods_and_checks": ["DFT, from structures that the learned potential PET-MAD proposed. Each semilocal functional has its own relaxations, and any other method is a single point on those of r²SCAN+rVV10. The gap counts a defect's level. The nearest checks against measurements follow. The HSE06 gap, against AlScN, AlBN, AlYN and ZnMgO films: 12% off on 13 values (mark 10%); the changes are 39% off; 7 of 8 go the right way. This missed our marks."], "members": [{"member": "n = 0 (Ga48N48)", "r²SCAN+rVV10": 2.37, "r²SCAN": 2.36, "PBEsol": 1.89, "LDA": 2.13, "HSE06": 3.26, "G₀W₀@r²SCAN": 3.6}, {"member": "n = 2 (Ga44Li2Nb2N48)", "r²SCAN+rVV10": 2.16, "r²SCAN": 2.16, "PBEsol": 1.7, "LDA": 1.86, "HSE06": 3.04}, {"member": "n = 4 (Ga40Li4Nb4N48)", "r²SCAN+rVV10": 1.04, "r²SCAN": 1.07, "PBEsol": 0.83, "LDA": 0.77, "HSE06": 1.76}, {"member": "n = 6 (Ga36Li6Nb6N48)", "r²SCAN+rVV10": 0.39, "r²SCAN": 0.4, "PBEsol": 0.23, "LDA": 0.18, "HSE06": 1.07}, {"member": "n = 8 (Ga32Li8Nb8N48)", "r²SCAN+rVV10": 0.38, "r²SCAN": 0.38, "PBEsol": 0.22, "LDA": 0.19, "HSE06": 1.0}], "agreement": {"margin": 0.03, "all methods": {"on_each_member's_sign": {"agree": 5, "disagree": 0}, "on_each_pair's_order": {"agree": 9, "disagree": 0, "too_close_to_tell": 1}}, "r²SCAN against r²SCAN+rVV10": {"on_each_member's_sign": {"agree": 5, "disagree": 0}, "on_each_pair's_order": {"agree": 9, "disagree": 0, "too_close_to_tell": 1}, "mean_difference": 0.006, "mean_absolute_difference_as_percent_of_the_mean_size": 0.8, "mean_absolute_difference_in_changes_between_members_as_percent_of_their_mean_size": 1.6}, "PBEsol against r²SCAN+rVV10": {"on_each_member's_sign": {"agree": 5, "disagree": 0}, "on_each_pair's_order": {"agree": 9, "disagree": 0, "too_close_to_tell": 1}, "mean_difference": -0.294, "mean_absolute_difference_as_percent_of_the_mean_size": 23.2, "mean_absolute_difference_in_changes_between_members_as_percent_of_their_mean_size": 16.3}, "LDA against r²SCAN+rVV10": {"on_each_member's_sign": {"agree": 5, "disagree": 0}, "on_each_pair's_order": {"agree": 9, "disagree": 0, "too_close_to_tell": 1}, "mean_difference": -0.242, "mean_absolute_difference_as_percent_of_the_mean_size": 19.1, "mean_absolute_difference_in_changes_between_members_as_percent_of_their_mean_size": 4.9}, "HSE06 against r²SCAN+rVV10": {"on_each_member's_sign": {"agree": 5, "disagree": 0}, "on_each_pair's_order": {"agree": 9, "disagree": 0, "too_close_to_tell": 1}, "mean_difference": 0.758, "mean_absolute_difference_as_percent_of_the_mean_size": 59.8, "mean_absolute_difference_in_changes_between_members_as_percent_of_their_mean_size": 12.9}}}, {"quantity": "the barrier to uniform reversal by the layered hexagonal structure, in meV per formula unit", "methods_and_checks": ["DFT, from structures that the learned potential PET-MAD proposed. Each semilocal functional has its own relaxations, and any other method is a single point on those of r²SCAN+rVV10. A barrier is its top over the starting state, so it leaves out the larger climb from any lower structure on the way. Barriers have no measured values. The nearest checks against measurements follow, for r²SCAN+rVV10. The steepest slope of a uniform reversal's energy against its polarisation, in stress-free cells, against alloy films' coercive fields: 4.0 times as large on 9 values (mark 50%). This missed our marks. In clamped AlScN it's 6 times. Films switch by nuclei and moving walls. That slope's relative changes, against those of coercive fields: the changes are 39% off; 12 of 14 go the right way. This met our marks."], "members": [{"member": "n = 0 (Ga48N48)", "r²SCAN+rVV10": 490.2, "r²SCAN": 495.4, "PBEsol": 468.1, "LDA": 487.0, "HSE06": 489.7, "RPA@r²SCAN": 488.3}, {"member": "n = 2 (Ga44Li2Nb2N48)", "r²SCAN+rVV10": 383.1, "r²SCAN": 389.4, "PBEsol": 362.9, "LDA": 375.5, "HSE06": 384.3}, {"member": "n = 4 (Ga40Li4Nb4N48)", "r²SCAN+rVV10": 269.7, "r²SCAN": 277.8, "PBEsol": 253.5, "LDA": 260.0, "HSE06": 272.5}, {"member": "n = 6 (Ga36Li6Nb6N48)", "r²SCAN+rVV10": 209.2, "r²SCAN": 216.2, "PBEsol": 194.5, "LDA": 200.3, "HSE06": 210.9}, {"member": "n = 8 (Ga32Li8Nb8N48)", "note": "Its own record lists a doubt. In r²SCAN+rVV10 the top of the route by the layered hexagonal structure has almost no gap, for which the run's four k-points are few.", "r²SCAN+rVV10": 174.1, "r²SCAN": 183.3, "PBEsol": 157.7, "LDA": 160.0, "HSE06": 179.3}], "agreement": {"margin": 2.0, "all methods": {"on_each_member's_sign": {"agree": 5, "disagree": 0}, "on_each_pair's_order": {"agree": 10, "disagree": 0}}, "r²SCAN against r²SCAN+rVV10": {"on_each_member's_sign": {"agree": 5, "disagree": 0}, "on_each_pair's_order": {"agree": 10, "disagree": 0}, "mean_difference": 7.16, "mean_absolute_difference_as_percent_of_the_mean_size": 2.3, "mean_absolute_difference_in_changes_between_members_as_percent_of_their_mean_size": 1.2}, "PBEsol against r²SCAN+rVV10": {"on_each_member's_sign": {"agree": 5, "disagree": 0}, "on_each_pair's_order": {"agree": 10, "disagree": 0}, "mean_difference": -17.9, "mean_absolute_difference_as_percent_of_the_mean_size": 5.9, "mean_absolute_difference_in_changes_between_members_as_percent_of_their_mean_size": 2.3}, "LDA against r²SCAN+rVV10": {"on_each_member's_sign": {"agree": 5, "disagree": 0}, "on_each_pair's_order": {"agree": 10, "disagree": 0}, "mean_difference": -8.7, "mean_absolute_difference_as_percent_of_the_mean_size": 2.9, "mean_absolute_difference_in_changes_between_members_as_percent_of_their_mean_size": 3.0}, "HSE06 against r²SCAN+rVV10": {"on_each_member's_sign": {"agree": 5, "disagree": 0}, "on_each_pair's_order": {"agree": 10, "disagree": 0}, "mean_difference": 2.08, "mean_absolute_difference_as_percent_of_the_mean_size": 0.7, "mean_absolute_difference_in_changes_between_members_as_percent_of_their_mean_size": 1.6}}}, {"quantity": "the barrier on the lowest free path found, in meV per formula unit", "methods_and_checks": ["DFT, from structures that the learned potential PET-MAD proposed. Each semilocal functional has its own relaxations, and any other method is a single point on those of r²SCAN+rVV10. A barrier is its top over the starting state, so it leaves out the larger climb from any lower structure on the way. On a free path the rows of atoms needn't reverse in step, so its barrier depends on the cell's size. The main method is r²SCAN+rVV10. The other methods have only the saddle that is highest in the main one. Barriers have no measured values. The nearest checks against measurements follow, for r²SCAN+rVV10. The steepest slope of a uniform reversal's energy against its polarisation, in stress-free cells, against alloy films' coercive fields: 4.0 times as large on 9 values (mark 50%). This missed our marks. In clamped AlScN it's 6 times. Films switch by nuclei and moving walls. That slope's relative changes, against those of coercive fields: the changes are 39% off; 12 of 14 go the right way. This met our marks."], "members": [{"member": "n = 0 (Ga48N48)", "r²SCAN+rVV10": 126.2, "r²SCAN": 120.0, "PBEsol": 118.5, "LDA": 126.6, "HSE06": 116.4}, {"member": "n = 2 (Ga44Li2Nb2N48)", "r²SCAN+rVV10": 111.6, "r²SCAN": 106.0, "PBEsol": 104.6, "LDA": 111.7, "HSE06": 102.5}, {"member": "n = 4 (Ga40Li4Nb4N48)", "r²SCAN+rVV10": 87.7, "r²SCAN": 84.2, "PBEsol": 83.3, "LDA": 86.5, "HSE06": 81.5}, {"member": "n = 6 (Ga36Li6Nb6N48)", "note": "Its own record lists a doubt. The free path's top lies at 3.26 eV a cell in PET-MAD and 3.28 in r²SCAN+rVV10, where an atom has moved 0.64 Å from the path. So the search is a poor guide here, and it wasn't tested that this saddle still joins the two states.", "r²SCAN+rVV10": 68.1, "r²SCAN": 63.5, "PBEsol": 63.3, "LDA": 68.9, "HSE06": 60.8}, {"member": "n = 8 (Ga32Li8Nb8N48)", "note": "Its own record lists a doubt. In r²SCAN and PBEsol no saddle was found near the free path's top, so it has no value there.", "r²SCAN+rVV10": 64.8, "LDA": 68.5, "HSE06": 51.6}], "agreement": {"margin": 2.0, "all methods": {"on_each_member's_sign": {"agree": 5, "disagree": 0}, "on_each_pair's_order": {"agree": 9, "disagree": 0, "too_close_to_tell": 1}}, "LDA against r²SCAN+rVV10": {"on_each_member's_sign": {"agree": 5, "disagree": 0}, "on_each_pair's_order": {"agree": 9, "disagree": 0, "too_close_to_tell": 1}, "mean_difference": 0.76, "mean_absolute_difference_as_percent_of_the_mean_size": 1.4, "mean_absolute_difference_in_changes_between_members_as_percent_of_their_mean_size": 6.3}, "HSE06 against r²SCAN+rVV10": {"on_each_member's_sign": {"agree": 5, "disagree": 0}, "on_each_pair's_order": {"agree": 10, "disagree": 0}, "mean_difference": -9.12, "mean_absolute_difference_as_percent_of_the_mean_size": 9.9, "mean_absolute_difference_in_changes_between_members_as_percent_of_their_mean_size": 9.9}, "r²SCAN against r²SCAN+rVV10": {"on_each_member's_sign": {"agree": 4, "disagree": 0}, "on_each_pair's_order": {"agree": 6, "disagree": 0}, "mean_difference": -4.97, "mean_absolute_difference_as_percent_of_the_mean_size": 5.1, "mean_absolute_difference_in_changes_between_members_as_percent_of_their_mean_size": 4.6}, "PBEsol against r²SCAN+rVV10": {"on_each_member's_sign": {"agree": 4, "disagree": 0}, "on_each_pair's_order": {"agree": 6, "disagree": 0}, "mean_difference": -5.98, "mean_absolute_difference_as_percent_of_the_mean_size": 6.1, "mean_absolute_difference_in_changes_between_members_as_percent_of_their_mean_size": 6.1}}}, {"quantity": "the polarisation that reverses by the layered hexagonal structure, in μC/cm²", "methods_and_checks": ["DFT, from structures that the learned potential PET-MAD proposed. Each semilocal functional has its own relaxations, and any other method is a single point on those of r²SCAN+rVV10. The nearest checks against measurements follow, for r²SCAN+rVV10. The polarisation, against the remanent one of AlScN, AlBN, AlYN, AlGdN, GaScN and ZnMgO films: 7% off on 15 values (mark 10%); the changes are 37% off; 6 of 6 go the right way. This met our marks."], "members": [{"member": "n = 0 (Ga48N48)", "r²SCAN+rVV10": 134.2, "r²SCAN": 133.5, "PBEsol": 133.7, "LDA": 136.6}, {"member": "n = 2 (Ga44Li2Nb2N48)", "r²SCAN+rVV10": 132.2, "r²SCAN": 131.6, "PBEsol": 131.9, "LDA": 134.5}, {"member": "n = 4 (Ga40Li4Nb4N48)", "r²SCAN+rVV10": 123.2, "r²SCAN": 122.7, "PBEsol": 122.8, "LDA": 125.2}, {"member": "n = 6 (Ga36Li6Nb6N48)", "r²SCAN+rVV10": 116.7, "r²SCAN": 116.0, "PBEsol": 116.0, "LDA": 118.5}, {"member": "n = 8 (Ga32Li8Nb8N48)", "note": "No value, for a reason that its own record gives."}], "agreement": {"margin": 0.3, "all methods": {"on_each_member's_sign": {"agree": 4, "disagree": 0}, "on_each_pair's_order": {"agree": 6, "disagree": 0}}, "r²SCAN against r²SCAN+rVV10": {"on_each_member's_sign": {"agree": 4, "disagree": 0}, "on_each_pair's_order": {"agree": 6, "disagree": 0}, "mean_difference": -0.625, "mean_absolute_difference_as_percent_of_the_mean_size": 0.5, "mean_absolute_difference_in_changes_between_members_as_percent_of_their_mean_size": 1.1}, "PBEsol against r²SCAN+rVV10": {"on_each_member's_sign": {"agree": 4, "disagree": 0}, "on_each_pair's_order": {"agree": 6, "disagree": 0}, "mean_difference": -0.475, "mean_absolute_difference_as_percent_of_the_mean_size": 0.4, "mean_absolute_difference_in_changes_between_members_as_percent_of_their_mean_size": 2.1}, "LDA against r²SCAN+rVV10": {"on_each_member's_sign": {"agree": 4, "disagree": 0}, "on_each_pair's_order": {"agree": 6, "disagree": 0}, "mean_difference": 2.13, "mean_absolute_difference_as_percent_of_the_mean_size": 1.7, "mean_absolute_difference_in_changes_between_members_as_percent_of_their_mean_size": 3.4}}}]}